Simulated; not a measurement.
{"formula": "SrNi6Ga12", "space_group": "R-3m", "property": "optical response and colour of a metal", "method": {"name": "r²SCAN", "program": "dft", "known_error": "In our tests on 21 metals, its reflectance near 633 nm missed the measured one by 4 percentage points in the median, but by 19 to 28 in copper, TiN and AuAl₂, and in an earlier test by 38 in VN."}, "notes": ["The spectrum is that of independent particles, without local fields or spin–orbit coupling. The free electrons' damping isn't calculated, but taken as 0.1 eV. The transitions between bands are smeared by 0.1 eV, and their lifetimes, which would smooth peaks and dips, are left out.", "A reflectance is a flat surface's at normal incidence, and the colour is that of its mirror reflection in daylight. They and ε are means over polarisations. The film is free-standing and has that mean ε, and the sunlight is AM1.5G. The sphere is far smaller than the wavelength, and a value for a range is a mean over photon energy.", "The lowest plasmon is taken as the first energy at which ε₁ rises through zero with an ε₂ under 2, or under 5 if that zero is sharp. The strongest peak of energy loss can lie far higher. Over 8 eV ε₁ often grazes zero, so the plasmon can be many eV wide, and another zero could have counted. Its energy hasn't been tested against measurement."], "structure": {"cell": {"a": 10.874, "c": 8.48}, "sites": [["Sr", "3a", 0, 0, 0], ["Ni", "18h", 0.1404, 0.8596, 0.5792], ["Ga", "18g", 0.3836, 0, 0.5], ["Ga", "18h", 0.0868, 0.9132, 0.3266]], "relaxed_in": "r²SCAN", "starting_structure": "a calculated one from the Alexandria database"}, "values": {"unscreened_plasma_energy_of_free_electrons_eV": 2.24, "polarisation_of_plasmon_and_onset": "none, as they are those of the mean ε", "lowest_plasmon_eV": 14.66, "interband_onset_eV": null, "reflectance_percent": {"450 nm": 58, "550 nm": 58, "633 nm": 62, "650 nm": 63}, "permittivity_at_633_nm": {"ε1": -6.2, "ε2": 27}, "interband_ε2": {"0.5 eV": 71, "0.75 eV": 73, "1 eV": 52, "1.25 eV": 46, "1.5 eV": 43, "2 eV": 26, "3 eV": 18, "5 eV": 8.3}, "plasmonic_quality_−ε1/ε2_at_633_nm": 0.23, "colour_CIELAB": {"L*": 81, "a*": 1, "b*": 2, "C*": 2}, "sunlight_absorbed_by_an_opaque_piece_percent": 37, "daylight_through_a_10_nm_film_percent": 18, "width_of_hyperbolic_range_eV": 0.0, "absorption_of_a_small_sphere_in_water_um2_per_um3": {"400 to 700 nm": 12, "700 to 1350 nm": 3.3}, "mean_interband_ε2_from_800_to_2500_nm": 56}, "ground_state": {"method": "r²SCAN", "program": "dft", "energy_above_hull_meV_per_atom": 108, "magnetic_order": "none"}, "notes_on_the_results": {"notes": ["The free electrons' plasma energy is 2.24 eV (2.2 across c and 2.3 along c). The mean ε₁ first rises through zero at 0.30 eV, but with an ε₂ of 115 that is too damped to count as a plasmon. The lowest zero that is sharp, or has little loss, is the plasmon at 14.66 eV.", "The mean ε₂ of the transitions between bands is already over 1 at 0.3 eV, the lowest energy that is looked at, so no onset is given. A clear window, in which it stays under 1 just above the plasmon, is looked for only where the plasmon lies under 5 eV.", "At 633 nm, by axis, ε is −9.0 + 30i across c and −0.51 + 21i along c. Depending on the polarisation, it reflects 66% across c and 55% along c, a contrast of 11 points.", "The absorption of a small sphere of it in water has no strong, clear peak between 0.5 and 5 eV, but rises to 60 μm² per μm³ by 5 eV. The sphere's plasmon needs ε₁ near −3.5 and a small ε₂.", "From 0.88 eV to 1.51 eV, ε₁ is negative for one polarisation and positive for another, and that is the widest of several such stretches. But to count as hyperbolic it has to be larger in size than ε₂ in both, and no such range is 0.05 eV wide. Within that stretch it comes nearest at 1.04 eV, where ε is 10 + 48i across c and −9.5 + 53i along c."]}, "run_times": {"this_property": ["r²SCAN single point with independent-particle optics (19 atoms, 208 k-points, 261 bands, k·p interpolation between the k-points): 9.9 min on 4 vCPUs (Intel Xeon)."]}}